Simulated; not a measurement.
{"formula": "LiHfRhSn", "space_group": "F-43m", "property": "band gap", "method": {"name": "HSE06, without phonons or spin–orbit coupling, but for the values that name the coupling", "program": "dft", "known_error": "In our tests on 13 compounds of Ru, Rh or Os without moments, to which it gave under 2.3 eV, HSE06's gap was always wider than the measured one, by 0.35 eV on average."}, "notes": ["HSE06's band edges were sought on its k-mesh, at points where the ground state's bands lie at or near their edges, and where its own levels pointed to a narrower gap. So a place that symmetry doesn't fix is usually taken from those bands, and is only rough.", "The change that spin–orbit coupling makes to the gap is from HSE06 made self-consistent with it.", "Coordinates of k are in the reciprocal axes of the conventional cell."], "structure": {"cell": {"a": 6.407}, "sites": [["Li", "4a", 0, 0, 0], ["Hf", "4c", 0.25, 0.25, 0.25], ["Rh", "4b", 0.5, 0.5, 0.5], ["Sn", "4d", 0.75, 0.75, 0.75]], "relaxed_in": "r²SCAN", "starting_structure": "a calculated one from the Alexandria database"}, "values": {"band_gap_eV": 1.74, "gap_type": "indirect", "valence_top_at": "near k = (0.28, 0.28, 0)", "conduction_bottom_at": "X", "least_direct_gap_eV": 2.3, "least_direct_gap_at": "near k = (0.3, 0.3, 0)", "band_gap_with_spin_orbit_eV": 1.69, "least_direct_gap_with_spin_orbit_eV": 2.23}, "ground_state": {"method": "r²SCAN", "program": "dft", "energy_above_hull_meV_per_atom": 0, "band_gap_eV": 1.47, "band_gap_with_spin_orbit_eV": 1.43, "magnetic_order": "none"}, "run_times": {"this_property": ["HSE06 single point with band energies, 2 runs (4 atoms): 17 s (4×4×4 k-mesh, bands at 2 k-points) and 21 s (6×6×6 k-mesh, bands at 5 k-points) on 16 vCPUs (Intel Xeon).", "HSE06+SOC single point with band energies (4 atoms, 4×4×4 k-mesh, bands at 2 k-points): 71 s on 16 vCPUs (Intel Xeon).", "Together these used 29 vCPU-minutes."]}}